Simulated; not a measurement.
{"step": "MoI* → Mo* + I*", "face": "tetragonal MoSi₂(112)", "about": "Part of a network of reactions for the thermal atomic layer deposition of MoSi2 on itself. The slab was cut from the crystal at rev-vdW-DF2's lattice (a = 3.215, c = 7.867 Å), and is 8.3 Å thick, with its lowest 57% of atoms held and Si outermost. In rev-vdW-DF2 it had the lowest surface energy of 19 endings of 9 low-index faces that aren't polar, each in its smallest cell, at chemical potentials midway between those of the film's equilibria with its two neighbouring solids. In rev-vdW-DF2's tests of this slab with Cl, CO and an adatom, a finer k-mesh than the energies' moved an energy of adsorption by up to 0.02 eV (1.8%), a wider cell (where the site was the same) by 0.03 eV (2.3%), and more held layers by 0.09 eV (7.4%), where the percentages are of those energies' mean size. Its outer atoms shift off their symmetric places, in patterns that lie within 0.02 eV a cell of one another. The film is taken to be this form of the crystal, though it may grow in another, or be amorphous.", "method": "Plane-wave PAW DFT in our DFT code. rev-vdW-DF2 made the structures and vibrations, from starts that learned potentials proposed, and r²SCAN+rVV10, optB88-vdW and RPBE are single points on those structures. optB88-vdW is close kin to rev-vdW-DF2, so their agreement shows little, and RPBE has no dispersion, so it binds large fragments too weakly. A star marks what is adsorbed. Each fragment is alone in its cell on a clean face, where a film that grows is crowded and rough. Energies are electronic, with no zero-point energy unless they say so. The slab is Mo24Si60, with its lowest 48 atoms held, in a cell of 1.24 nm² by 25 Å, with a dipole correction. Its k-mesh is 2×2 shifted for structures and 3×3 for energies, which are extrapolated from a Gaussian smearing of 0.2 eV. Each energy had a search for lower electronic states. rev-vdW-DF2's also tested for a magnet, and the other methods have spin only where it found one. Wavenumbers are with the slab held still, so by the reduced mass the stretch of a bond to one of its atoms is too low, by up to about half where that atom is much the lighter. Reactants and products are each at their lowest found, and apart, from runs that aren't among those timed here. Atoms count as bonded within 1.22 times the sum of their covalent radii plus 0.1 Å, and hollows of different stacking aren't told apart.", "search": "The learned potential PET-MAD began 18 scans and 40 guesses with the bonds half made, and refined the lowest, which it also tried at 24 other places. Another learned potential climbed from 32 copies of the lowest tops. DFT tried 2 of the lowest paths, and a lower one may exist. Moves between sites and conformers are taken to be faster than the step. One calculator jumped between all these structures, which is the likely cause of any warning on its trajectory's energy.", "known_errors": ["Against 15 barriers of small molecules on Ru, Rh, Ir and NiAl, derived from measurements (three are those of functionals that match molecular beams, one of them RPBE), the mean absolute error was 0.41 eV (46% of the mean size) in rev-vdW-DF2, 0.50 (55%) in r²SCAN+rVV10, 0.35 (39%) in optB88-vdW and 0.16 (18%) in RPBE. On average rev-vdW-DF2 put the 7 from the gas 0.56 eV (77%) too low, the 5 splittings on the surface 0.29 eV (31%) too low and the 3 recombinations 0.28 eV (22%) too high. In rev-vdW-DF2, 29 differences between them of over 0.2 eV (0.87 on average) were 58% off, and 86% had the right sign. So rev-vdW-DF2 missed our pass mark (0.2 eV and 25%, with differences under 50% off and 85% right in sign). RPBE met it. Trends between faces are barely tested. No measured case had a halogen, a precursor or a large ligand, or was on Mo or a silicide.", "In all 26 whole reactions that were checked against tabulated enthalpies (of metal halides, carbonyls and RuO₄), all four methods put the way from the gaseous precursor to the film too far uphill, by a mean 1.6 to 1.9 eV a molecule (47% to 57% of the mean size). Their spread doesn't show this error, and how it's shared among the steps is unknown.", "A random 162 steps were searched again on PET-MAD alone, about three times as hard and from another seed. In rev-vdW-DF2 its top was over 0.1 eV lower (about 14% of a typical barrier) in 24, and that much higher in 11. Only 10 of the lower ones were converged saddles that lead to the products, and those were at most 0.5 eV lower.", "As a test of the program alone, VASP made r²SCAN+rVV10 single points on the same structures for 1099 steps of smaller fragments without spin. Its barriers differed from our DFT code's by a mean 0.004 eV (0.6% of their mean size), and by at most 0.03."], "outcome": "The top is a saddle that was converged on DFT's forces, with a negative curvature along its mode. DFT relaxations from its two sides gave the structures before and after it. Those could stop at 0.05 eV/Å, so either may be a shelf and no true minimum.", "top_above_the_reactants_eV": {"rev-vdW-DF2": 0.79, "r²SCAN+rVV10": 0.85, "optB88-vdW": 0.79, "RPBE": 0.82, "range": "0.06 eV, 7% of their mean size (0.06 eV without RPBE)"}, "reaction_energy_eV": {"rev-vdW-DF2": 0.73, "r²SCAN+rVV10": 0.76, "optB88-vdW": 0.73, "RPBE": 0.73, "range": "0.03 eV, 4% of their mean size (0.03 eV without RPBE)", "signs": "agree"}, "rates": {"about": "By transition-state theory, at kT/h over the highest in free energy of the top and the two sides, with no tunnelling, diffusion or count of equivalent paths. Where two fragments meet, a constant is per site, and is to be multiplied by both coverages. The adsorbate's atoms vibrate harmonically on a rigid slab, with imaginary modes and those under 50 cm⁻¹ raised to that, which understates the entropy of what is loosely bound.", "°C": [200, 300, 400], "forward": {"rev-vdW-DF2_zero_point_change_to_the_top_eV": -0.01, "rev-vdW-DF2_prefactor_over_the_top_at_300_°C_per_s": "1.9e+12", "log10_rate_constant_per_s": {"rev-vdW-DF2": [4.0, 5.4, 6.5], "r²SCAN+rVV10": [3.3, 4.9, 6.0], "optB88-vdW": [3.9, 5.4, 6.4], "RPBE": [3.7, 5.2, 6.2], "range": [0.7, 0.5, 0.5], "range_without_RPBE": [0.7, 0.5, 0.5]}}, "backward": {"rev-vdW-DF2_zero_point_change_to_the_top_eV": -0.01, "rev-vdW-DF2_prefactor_over_the_top_at_300_°C_per_s": "1.7e+12", "log10_rate_constant_per_s": {"rev-vdW-DF2": [11.7, 11.8, 11.9], "r²SCAN+rVV10": [11.3, 11.5, 11.6], "optB88-vdW": [11.6, 11.7, 11.8], "RPBE": [11.3, 11.5, 11.6], "range": [0.4, 0.3, 0.3], "range_without_RPBE": [0.4, 0.3, 0.3]}}}, "in_rev-vdW-DF2": {"apart": {"MoI*": "Mo to 2 Mo and 5 Si", "Mo*": "Mo to 2 Mo and 5 Si", "I*": "I to 1 Si"}, "along_the_path": {"before": {"eV_against_the_top_on_the_structures_mesh": -0.76, "parting_Mo1–I2_Å": 2.62, "bonded": "Mo to 2 Mo and 5 Si"}, "top": {"eV_against_the_top_on_the_structures_mesh": 0.0, "parting_Mo1–I2_Å": 3.88, "bonded": "Mo to 2 Mo and 5 Si; I to 1 Si"}, "after": {"eV_against_the_top_on_the_structures_mesh": -0.02, "parting_Mo1–I2_Å": 4.65, "bonded": "Mo to 2 Mo and 5 Si; I to 1 Si"}}, "at_the_top": {"bonds_to_the_slab_Å": {"Mo1–Si(s)": [2.48, 2.49, 2.49, 2.49, 2.54], "Mo1–Mo(s)": [3.18, 3.21], "I2–Si(s)": [2.61]}, "bader_charge_e": -0.31, "bader_charges_e": {"Mo1": 0.13, "I2": -0.44}, "work_function_eV": {"clean": 4.58, "with_it": 4.72}, "d_band_centre_of_the_bonded_atoms_when_clean_eV": -0.28, "largest_move_of_a_slab_atom_Å": 0.3, "wavenumbers_cm-1": "19i 32 114 154 175 203", "structure_Å": "Mo1 0.00 0.00 0.72; I2 3.29 0.79 2.62; Si(s) -0.01 0.04 -1.77; Mo(s) -0.80 2.48 -1.16; Mo(s) 2.43 -0.74 -1.19; Si(s) -1.60 -1.56 -0.49; Si(s) 1.56 1.60 -0.38; Si(s) -2.27 0.82 0.11; Si(s) 0.80 -2.25 0.07; Si(s) 3.99 0.94 0.11"}}, "run_times": ["a search for a fragment's poses with the learned potential PET-MAD (86 atoms): 214 s on 16 vCPUs (AMD EPYC).", "a search for a step's saddles with the learned potential PET-MAD (86 atoms): 826 s on 16 vCPUs (AMD EPYC).", "rev-vdW-DF2 search for a saddle and its ends in our DFT code, with the learned potential PET-MAD choosing the steps, 2 runs (86 atoms): 535 to 636 s each on 16 vCPUs (AMD EPYC).", "rev-vdW-DF2 relaxation of a slab in our DFT code (84 atoms): 23 s on 16 vCPUs (AMD EPYC).", "rev-vdW-DF2 single point on a slab in our DFT code, with a search for lower electronic states, 3 runs (84 to 86 atoms): 16 to 286 s each on 16 vCPUs (AMD EPYC).", "r²SCAN+rVV10 single point on a slab in our DFT code, with a search for lower electronic states, 2 runs (84 to 86 atoms): 92 to 145 s each on 16 vCPUs (AMD EPYC).", "optB88-vdW single point on a slab in our DFT code, with a search for lower electronic states, 2 runs (84 to 86 atoms): 29 to 49 s each on 16 vCPUs (AMD EPYC).", "RPBE single point on a slab in our DFT code, with a search for lower electronic states, 2 runs (84 to 86 atoms): 35 to 41 s each on 16 vCPUs (AMD EPYC).", "searches for saddles and their ends with a learned potential, and not DFT (86 atoms): 11 s on one shared H100.", "rev-vdW-DF2 force constants of an adsorbate by finite differences in our DFT code (86 atoms): 158 s on 16 vCPUs (AMD EPYC)."]}